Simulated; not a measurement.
{"property": "capture of carriers at a defect's level", "host": "α-quartz SiO₂", "formula": "SiO2", "space_group": "P3_221", "defect": "Al on a site of Si next to an interstitial H", "symbol": "Al_Si–H_i", "level": "(-1/-2)", "series": ["Capture at the levels of Al_Si–H_i in α-quartz SiO₂", "Capture at the (-1/-2) level of Al_Si in α-quartz SiO₂, alone and with a neighbouring defect", "Capture at the (-1/-2) level of H_i in α-quartz SiO₂, alone and with a neighbouring defect"], "method": "Every value is calculated by DFT, and not measured, in our plane-wave PAW DFT code. Each is under its method's name: the screened hybrid HSE06; DD-r²SCAN, which is r²SCAN with a share of 1/ε∞ = 0.417 of unscreened exact exchange; the middle-range hybrid HISS; or plain r²SCAN, whose gap is too narrow. The cell has 144 sites, on r²SCAN's lattice, with one mean-value k-point and smooth cutoffs centred on 510 eV (HSE06 and HISS) and 540 eV (DD-r²SCAN and r²SCAN). Each charge's start came from a search of many sites, shapes and spins in r²SCAN and HSE06, on an earlier build. HSE06 relaxed those starts. To find two states that a downhill path joins, one charge's structure is then given the other charge and relaxed. Each method relaxed both states at those spins, and followed each along the line through the minima, with closed shells kept unpolarised. Lower electronic states were searched for at both minima's structures, and not at the other points. The points take a looser SCF tolerance than the default, which moved a test's energy by under 0.2 meV. Where the carrier leaves its orbital on the defect, the difference of the two curves is extended as a straight line. Levels have Kumagai and Oba's correction (Phys. Rev. B 89, 195205), and count from that method's own band edges. The ions beyond the cell are added, as a second vibration that a point charge displaces, to the relaxation energies, Huang–Rhys factors, light, barriers and cross-sections. Cross-sections follow Alkauskas, Yan and Van de Walle (Phys. Rev. B 90, 075202), on each method's anharmonic curves. All take HSE06's electron–phonon coupling with the bands within 26 meV of the edge, uncorrected for the cell's charge, and a point charge's Sommerfeld factor at HSE06's harmonic mean mass. That analysis is by our own code. There is no spin–orbit coupling, dispersion term, vibrational entropy or narrowing of the gap by vibrations.", "lab_check": {"result": "This kind missed most of the marks that were set before it was compared with measurements. Only its levels passed. The figures are HSE06's, mostly for Si, Ge and GaN, and no gate oxide or silicon nitride was checked.", "levels": "Passed in HSE06 and DD-r²SCAN, and missed in the other two. 55 of 57 were found, and missed by 0.13 eV on average (10% of the gap), and by up to 0.67. DD-r²SCAN's missed by 0.13, HISS's by 0.18 and r²SCAN's by 0.28. Differences within a host missed by 0.14 eV, which is 90% of their mean size, though those over 0.2 eV had the right sign in 93% of pairs. The only three in oxides (Ga₂O₃ and ZnO) were all about 0.4 eV too shallow (34 to 71% of their depth). HSE06's gaps of GaN and AlN are 8% too narrow, and the other hybrids' 5 to 16% too wide. Oxides' gaps may be further off.", "relaxation_energies": "Missed. 20 were too large by 0.17 eV on average (53% of the measured mean), as an offset and not a factor, and the other hybrids' were larger still. In GaN about 0.07 eV of that comes from how the measured ones are defined. Changes within a host were good to 28%, and those over 0.1 eV had the right sign in 96% of pairs. Ten phonon energies were 37% too low, largely as they leave out the ions beyond the cell.", "light": "Missed. All 16 energies were too low, by 0.45 eV on average (17%; DD-r²SCAN's missed by 12% and HISS's by 11%) and by up to 1.3 in ZnO, though changes over 0.2 eV within a host all had the right sign. Ten widths in GaN were within 11% on average, but their order was unreliable.", "cross_sections": "Missed badly. 30 of 44 got a value. The 16 that release under three times their relaxation energy were off by a median factor of 10, and by up to 10⁵. The other 14 were off by a median factor of about 6,000, and by up to 10¹⁰ or more, nearly all too low, as were all 7 at attractive centres.", "barriers": "Missed. The cross-sections' own had a value for only 11, which missed by 0.02 eV on average, or as much as their size. Of the 16 classical barriers on the curves, 8 were under 0.1 eV, and the rest were 0.12 to 2.3 eV. So a high barrier or a small cross-section here doesn't show that the real capture is slow."}, "known_error": "A random sample, of 69 levels of 25 defects, was repeated in HSE06 in a cell about twice as large, at one k-point. In gaps over 2 eV the levels moved by 0.3% of the gap on average, the relaxation energies by 1.5% of their mean and the barriers by 5% of theirs. In narrower gaps those were 1.3%, 7% and 27%, the last mostly in a few cases. Cross-sections typically moved under twofold, but at worst by over 10⁵ (in Ge). By the later, fuller set of those repeats, about one in nine distances between the minima, and one in seven Huang–Rhys factors, moved by 10% or more. Searching 26 crossings in all coordinates changed their barriers by about 20% of their mean, and lowered 5 by over 0.1 eV. In a small cell, VASP's HSE06 repeated 172 sums of the two relaxation energies to 0.3% of their mean in the wider gaps, and to 0.5% in the narrower. In one more it ended in another electronic state, and was 55% higher. A barrier that rests on an extended curve is rough. Searching 61 defects again, with three times the random moves, found a lower state at 7 of their 183 stable charges (4%).", "definitions": "Q is the mass-weighted distance along the straight line from the higher charge's minimum (x = 0) to the lower's (x = 1). A charge's relaxation energy is its energy at the other's structure above its own minimum. Its phonon energy is from the cell's curvature along Q about that minimum, and its Huang–Rhys factor counts the phonons in its relaxation. A barrier on the curves is the least classical energy at which the two states meet, with the carrier at its band's edge. Tunnelling or a crossing off the line can make a real activation energy far lower, and a repulsive centre's field adds to it. Marcus's is (released − λ)²/4λ, for the mean relaxation energy λ, where the two are within twofold. A capture is inverted if it releases more than the final charge's relaxation energy. Light's energies are vertical ones, between the level and that band's edge. They're given where they lie in the gap and both charges keep the carrier on the defect, and don't show that it glows. A width is at half height, for a Gaussian. It takes one vibration along the line for all those in the cell, and so is narrower than they would give wherever soft and stiff ones both take part. A cross-section is for direct capture by many phonons alone, into one final structure, and is the coefficient over √(3kT/m), with the density-of-states mass. It leaves out capture through excited or hydrogen-like states, other vibrations, Auger capture and light, so a real one can be far larger. The carrier is taken to be in its band, though many oxides trap holes by themselves. A host's atom between the sites, with an empty site beside it, has sometimes just swung aside by about 1 Å, with its bonds whole. A small v is a vacancy.", "notes_with_values_in_HSE06_unless_they_name_another_method": ["Some of these results are doubtful; see the notes after them."], "band_gap_eV": {"HSE06": 7.82, "DD-r²SCAN": 10.58, "HISS": 8.97, "r²SCAN": 6.61}, "level_above_valence_band_eV": {"HSE06": 5.82, "DD-r²SCAN": 7.77, "HISS": 6.66, "r²SCAN": 4.98}, "distance_between_the_minima_u½Å": {"HSE06": 4.46, "DD-r²SCAN": 4.51, "HISS": 4.51, "r²SCAN": 4.46}, "longest_move_of_an_atom_Å": {"HSE06": 1.21, "DD-r²SCAN": 1.29, "HISS": 1.26, "r²SCAN": 1.19}, "part_of_each_relaxation_energy_from_ions_beyond_the_cell_eV": 0.33, "states": [{"charge": -1, "net_spin_μB": 1, "structure_in_HSE06": "One Al lies on a 4-fold site of Si, with 4 O at 1.73 to 1.74 Å. One H lies between the sites, with 6 O at 2.24 to 2.47 Å, 1 Al at 2.44 Å and 1 Si at 2.53 Å. Those two atoms are 2.44 Å apart.", "relaxation_energy_eV": {"HSE06": 2.49, "DD-r²SCAN": 2.83, "HISS": 2.81, "r²SCAN": 2.34}, "phonon_energy_meV": {"HSE06": 37, "DD-r²SCAN": 39, "HISS": 39, "r²SCAN": 37}, "Huang_Rhys_factor": {"HSE06": 60.0, "DD-r²SCAN": 67.0, "HISS": 67.0, "r²SCAN": 57.0}}, {"charge": -2, "net_spin_μB": 0, "structure_in_HSE06": "One Al lies on a 4-fold site of Si, with 4 O at 1.72 to 1.75 Å. One H lies between the sites, with 1 Si at 1.52 Å. Those two atoms are 2.69 Å apart.", "relaxation_energy_eV": {"HSE06": 2.58, "DD-r²SCAN": 2.64, "HISS": 2.69, "r²SCAN": 2.48}, "phonon_energy_meV": {"HSE06": 73, "DD-r²SCAN": 71, "HISS": 73, "r²SCAN": 73}, "Huang_Rhys_factor": {"HSE06": 34.0, "DD-r²SCAN": 35.0, "HISS": 35.0, "r²SCAN": 32.0}}], "electron_capture": {"reaction": "Al_Si–H_i(-1) + e⁻ → Al_Si–H_i(-2)", "centre": "repulsive", "energy_released_eV": {"HSE06": 2.01, "DD-r²SCAN": 2.81, "HISS": 2.31, "r²SCAN": 1.62}, "barrier_on_the_curves_eV": {"DD-r²SCAN": 0.01, "HISS": 0.07}, "Marcus's_barrier_eV": {"HSE06": 0.03, "DD-r²SCAN": 0.0, "HISS": 0.02, "r²SCAN": 0.06}, "emitted_light_eV": {"DD-r²SCAN": 0.16}, "absorbed_light_that_frees_the_carrier_eV": {"HSE06": 4.5, "DD-r²SCAN": 5.63, "HISS": 5.12, "r²SCAN": 3.97}, "doubts_on_the_cross_section": "With the coupling at Al_Si–H_i(-1) instead, HSE06 gives 1.4e-20 cm². A point charge overstates the repulsion of so heavy or weakly screened a carrier.", "direct_multiphonon_cross_section_at_300_K_cm²": {"HSE06": 2.5e-19, "DD-r²SCAN": 1.1e-17, "HISS": 4.3e-18, "r²SCAN": 6.4e-22}, "its_range_among_the_hybrids_in_decades": 1.6, "in_HSE06": {"coupling_eV_per_u½Å": 0.11, "coupling_taken_at": "Al_Si–H_i(-2)", "Sommerfeld_factor_at_300_K": 3.5e-05, "coefficient_at_300_K_cm³_per_s": 4.2e-12, "cross_section_cm²": {"150 K": 2.8e-21, "450 K": 2.5e-18}, "its_activation_energy_near_300_K_eV": 0.16}}, "hole_capture": {"reaction": "Al_Si–H_i(-2) + h⁺ → Al_Si–H_i(-1)", "centre": "attractive", "energy_released_eV": {"HSE06": 5.82, "DD-r²SCAN": 7.77, "HISS": 6.66, "r²SCAN": 4.98}, "barrier_rests_on_an_extended_curve_in": "DD-r²SCAN", "barrier_on_the_curves_eV": {"HSE06": "not found, as too few points count", "DD-r²SCAN": "over 2.5", "HISS": "not found, as too few points count", "r²SCAN": "not found, as too few points count"}, "Marcus's_barrier_eV": {"HSE06": 1.06, "DD-r²SCAN": 2.32, "HISS": 1.39, "r²SCAN": 0.69}, "emitted_light_eV": {"HSE06": 3.33, "DD-r²SCAN": 4.95, "HISS": 3.85, "r²SCAN": 2.64}, "its_width_at_0_K_eV": {"HSE06": 0.69, "DD-r²SCAN": 0.74, "HISS": 0.73, "r²SCAN": 0.66}, "absorbed_light_that_frees_the_carrier_eV": {"DD-r²SCAN": 10.42}, "doubts_on_the_cross_section": "An attractive centre often captures much faster through its hydrogen-like states.", "direct_multiphonon_cross_section_at_300_K_cm²": {"DD-r²SCAN": "under 1e-24"}, "in_HSE06": {"coupling_eV_per_u½Å": 0.015, "coupling_taken_at": "Al_Si–H_i(-1)", "Sommerfeld_factor_at_300_K": 130.0}}, "agreement_between_methods": {"the_level_lies": {"in the gap's upper half": "HSE06, DD-r²SCAN, HISS and r²SCAN"}, "the_electron's_capture_is": {"not inverted": "HSE06, HISS and r²SCAN", "inverted": "DD-r²SCAN"}, "the_hole's_capture_is": {"inverted": "HSE06, DD-r²SCAN, HISS and r²SCAN"}, "range_of_λ_among_the_hybrids_as_percent_of_its_mean": 8}, "atoms_in_HSE06": {"orbital_that_takes_the_carrier": "By Löwdin's projections at x = 0.5 and one k-point, which can make like atoms differ, it has 64% on H1 (mostly s), 10% on O4 (mostly p), 6% on Si1 (mostly p) and 6% on O5 (mostly p), and 1% on the half of the atoms that is furthest from the defect.", "bonds_and_near_distances_that_change_most_Å_from_-1_to_-2": ["Si1–H1 2.776 → 1.517", "Si1–O7 1.629 → 1.787", "O5–Si1 1.628 → 1.718", "Si1–O4 1.572 → 1.643", "O6–Si1 1.623 → 1.687", "Si2–O7 1.604 → 1.574"], "columns": "atom | place at x = 0, in Å from the defect's middle | move to x = 1, in Å | moments at x = 0 and 1, in μB | Bader charges likewise", "nearest_atoms": ["Al1 | -0.12 1.14 -0.42 | 0.01 0.07 -0.07 | 0.04 0.00 | 2.59 2.58", "H1 | 0.12 -1.14 0.42 | -0.19 -0.32 -1.15 | 0.63 0.00 | 0.01 -0.72", "O1 | 1.46 1.34 0.24 | -0.02 0.10 0.01 | 0.01 0.00 | -1.68 -1.68", "O2 | -0.70 2.64 -1.05 | -0.10 0.12 0.12 | 0.00 0.00 | -1.68 -1.68", "O3 | -1.19 0.63 0.85 | 0.04 -0.07 -0.09 | 0.04 0.00 | -1.68 -1.68", "O4 | -0.09 -0.02 -1.71 | 0.15 0.41 -0.28 | 0.04 0.00 | -1.68 -1.68", "O5 | 1.82 -1.81 -1.15 | 0.27 0.07 -0.10 | 0.03 0.00 | -1.68 -1.67", "Si1 | 0.82 -1.17 -2.27 | -0.14 0.04 0.26 | 0.02 0.00 | 3.34 3.26", "O6 | -0.09 -2.38 -2.85 | -0.06 0.06 -0.02 | 0.00 0.00 | -1.68 -1.68", "O7 | 1.77 -0.64 -3.48 | -0.07 -0.09 0.06 | 0.00 0.00 | -1.68 -1.66", "Si2 | 2.28 0.77 -4.06 | -0.06 -0.13 0.07 | 0.00 0.00 | 3.35 3.34"]}, "curves_in_HSE06": {"columns": "x | Q in u½Å | the cell's energy in eV above its own minimum, of Al_Si–H_i(-1) | of Al_Si–H_i(-2). Brackets mark a point that the curve leaves out, as one charge's electrons are changing their state there or before it, and a dash one that wasn't obtained.", "points": ["-0.80 | -3.56 | 2.593 | 5.463", "-0.59 | -2.65 | 1.406 | 4.190", "-0.40 | -1.79 | 0.617 | 3.269", "-0.21 | -0.94 | 0.162 | 2.650", "0.00 | 0.00 | 0.000 | 2.252", "0.10 | 0.45 | 0.032 | 2.129", "0.20 | 0.89 | 0.122 | 2.012", "0.30 | 1.34 | 0.259 | 1.871", "0.40 | 1.78 | 0.428 | 1.677", "0.50 | 2.23 | 0.619 | 1.416", "0.60 | 2.67 | 0.827 | 1.093", "0.70 | 3.12 | 1.056 | 0.733", "0.80 | 3.56 | 1.330 | 0.383", "0.90 | 4.01 | 1.682 | 0.111", "1.00 | 4.46 | 2.160 | 0.000", "1.12 | 4.98 | 2.938 | 0.197", "1.20 | 5.34 | 3.672 | 0.625", "1.29 | 5.75 | (4.674) | 1.416", "1.38 | 6.16 | – | 2.599"]}, "host_crystal": {"primitive_cell_Å": ["4.9192 0.0000 0.0000", "-2.4596 4.2602 0.0000", "0.0000 0.0000 5.4160"], "supercell_matrix": [[-2, 1, 0], [-2, -3, 0], [2, 1, 2]], "nearest_image_Å": 13, "means_over_directions_in_r²SCAN": {"optical_permittivity": 2.4, "static_permittivity": 4.5, "mean_longitudinal_optical_phonon_meV": 124}, "masses_of_one_band_and_valley_in_HSE06": {"electron": {"density_of_states": 0.49, "harmonic_mean": 0.49}, "hole": {"density_of_states": 4.2, "harmonic_mean": 3.0}}}, "notes_on_the_results": {"notes_with_values_in_HSE06_unless_they_name_another_method": ["Al_Si–H_i(-1) is never the lowest charge (a negative U), by at least 0.73 eV: 0 and -2 are equal at 6.56 eV from the valence band's edge.", "In the search for starts this pair at -2 lay above its separated parts at every Fermi level, so there it isn't bound, and would last only while they can't move.", "In HSE06, DD-r²SCAN, HISS and r²SCAN an atom moves by over 0.6 Å, so one straight vibration describes the change only roughly.", "A level that involves a strongly relaxed state can depend on the cell. "]}, "run_times": ["HSE06 relaxation and search for lower electronic states in our DFT code, 3 runs (145 atoms): 17 to 22 s each on one H100.", "HSE06 in our DFT code: both charges' relaxations, the points of both curves, and the searches for lower electronic states (145 atoms): 155 s on one H100.", "HSE06 relaxation of the perfect supercell, and band edges in the primitive cell, in our DFT code (144 atoms): 15 s on one H200.", "HSE06 electron–phonon couplings with the band edges in our DFT code (145 atoms): 113 s on one H100.", "DD-r²SCAN in our DFT code: both charges' relaxations, the points of both curves, and the searches for lower electronic states (145 atoms): 220 s on one H100.", "DD-r²SCAN relaxation of the perfect supercell, and band edges in the primitive cell, in our DFT code (144 atoms): 14 s on one H200.", "HISS in our DFT code: both charges' relaxations, the points of both curves, and the searches for lower electronic states (145 atoms): 211 s on one H100.", "HISS relaxation of the perfect supercell, and band edges in the primitive cell, in our DFT code (144 atoms): 24 s on one H200.", "r²SCAN in our DFT code: both charges' relaxations, the points of both curves, and the searches for lower electronic states (145 atoms): 725 s on 32 vCPUs (AMD EPYC 9755).", "r²SCAN relaxation of the perfect supercell, and band edges in the primitive cell, in our DFT code (144 atoms): 10 s on 32 vCPUs (AMD EPYC)."]}